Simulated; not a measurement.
{"formula": "Rb2MgVBr6", "space_group": "R-3m", "property": "magnetic ground state among collinear orders", "method": {"name": "r²SCAN+U+rVV10 (U = 1 eV on V)", "program": "dft", "known_error": "On oxides and halides with a U in our tests, it told rightly whether a magnet has a net moment or is an antiferromagnet in 158 of 184, missed measured ordered moments by 0.3 μB on average, and gave an order to 10 of 11 that really have none. Its competing phases and elements may have used any of our builds. Put on one zero, their energies agreed within 0.13 meV per atom in nine of ten, but about one magnetic run in fifty ended in another state."}, "notes": ["The moments are spins alone, and a site's is that within a sphere whose radius is about 0.4 of its atom's shortest bond.", "In our tests on five chlorides and bromides, the gap in r²SCAN with a U was up to 1.5 eV too narrow."], "caution": "Some of these results are doubtful; see the notes after them.", "values": {"magnetic_order": "antiferromagnetic", "kind_of_order_is_decided_in_this_method": true, "net_moment_μB_per_formula_unit": 0.0, "site_moments_μB": {"V": [2.58, -2.58]}, "list_of_orders": [{"order": "the ground state's order (spins opposed in all of the V–V pairs at 6.37 Å, 2/3 at 7.44 Å and 2/3 at 7.47 Å)", "energy_meV_per_magnetic_atom": -1.7}, {"order": "spins opposed in all of the V–V pairs at 6.37 Å, 2/3 at 7.44 Å and 1/3 at 7.47 Å", "energy_meV_per_magnetic_atom": -1.4}, {"order": "spins opposed in none of the V–V pairs at 6.37 Å, 2/3 at 7.44 Å and 2/3 at 7.47 Å", "energy_meV_per_magnetic_atom": -1.4}, {"order": "spins opposed in none of the V–V pairs at 6.37 Å, 2/3 at 7.44 Å and 1/3 at 7.47 Å", "energy_meV_per_magnetic_atom": -1.2}, {"order": "parallel spins", "energy_meV_per_magnetic_atom": 0}]}, "structure": {"cell": {"a": 7.44, "c": 37.439}, "sites": [["Rb", "6c", 0, 0, 0.1226], ["Rb", "6c", 0, 0, 0.2926], ["Mg", "3a", 0, 0, 0], ["Mg", "3b", 0, 0, 0.5], ["V", "6c", 0, 0, 0.415], ["Br", "18h", 0.1642, 0.8358, 0.4572], ["Br", "18h", 0.1669, 0.8331, 0.6257]], "relaxed_in": "r²SCAN+U+rVV10 (U = 1 eV on V)", "starting_structure": "a calculated one from the Alexandria database"}, "ground_state": {"method": "r²SCAN+U+rVV10", "program": "dft", "energy_above_hull_meV_per_atom": 23}, "notes_on_the_results": {"notes": ["By their coarse meshes of k-points, the list's energies can be several meV off.", "Spins are opposed in all of the V–V pairs at 6.37 Å and in 2/3 at 7.44 Å. The spins form (101) layers 1.1 to 5.3 Å apart, two up and two down. With its spins parallel, the net moment is 3.00 μB per formula unit, which counts the spin outside the spheres too.", "This is the lowest state found from nine collinear starts. The list's distances and energies, per V, are from rougher runs with fewer k-points, on the structure relaxed from parallel spins. With the full k-points, and relaxed only where that promised a gain, this state lies 1.7 meV per V below parallel spins. Relaxing this order promised next to no gain, so its structure is the one to which the parallel start relaxed. The list leaves out further states, from −1.0 up."]}}